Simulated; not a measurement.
{"formula": "Ba2FePdO6", "space_group": "Fm-3m", "property": "band gap", "method": {"name": "HSE06, without phonons or spin–orbit coupling", "program": "dft", "known_error": "In our tests on 44 magnetic insulators of 3d metals, HSE06 missed the measured gap, mostly an edge of absorption, by 0.7 eV on average, and was usually too wide."}, "notes": ["Whether the gap is direct is judged in the zone of the magnetic cell, which is twice as large as the crystal's primitive cell and folds its bands.", "HSE06 can hold up moments and open a false gap in a compound that is really a metal, as many with one d electron or a mixed valence are.", "The remaining notes are on the crystal's structure and ground state.", "r²SCAN+U can choose the wrong magnetic order, or give one to a crystal that really has none."], "caution": "The crystal's structure or ground state is in some doubt; see the notes after the results.", "structure": {"cell": {"a": 8.03}, "sites": [["Ba", "8c", 0.25, 0.25, 0.25], ["Fe", "4a", 0, 0, 0], ["Pd", "4b", 0.5, 0.5, 0.5], ["O", "24e", 0.2492, 0, 0]], "relaxed_in": "r²SCAN+U (U = 2.5 eV on Fe)", "starting_structure": "a calculated one from the Alexandria database"}, "values": {"band_gap_eV": 0.1, "gap_type": "indirect", "least_direct_gap_eV": 0.17, "sizes_of_the_largest_moments_within_atomic_spheres_μB": {"Fe": 3.89, "Pd": 0.26, "O": 0.15}}, "ground_state": {"method": "r²SCAN+U", "program": "dft", "energy_above_hull_meV_per_atom": 78, "band_gap_eV": 0.0, "magnetic_order": "antiferromagnetic"}, "notes_on_the_results": {"notes": ["The remaining notes are on the crystal's structure and ground state.", "The Pd ions lie on a symmetry axis and, by a rough count from the net moment, may have their d level partly filled. Uniform strains that split it led to no clearly lower state, but no run started from a Jahn–Teller distortion that alternates from ion to ion. So r²SCAN+U could have missed a gap that needs such a distortion, or an order of the orbitals or charges.", "The crystal comes out as a metal with its U, which suits insulators: a U favours moments, and an order of charges or orbitals that would open a gap can be missed."]}, "run_times": {"this_property": ["HSE06 single point with band energies, 4 runs (20 atoms, 64 k-points, spin-polarised): from 9.7 min (bands at 3 k-points) to 18 min (bands at 7 k-points) on 16 vCPUs (AMD EPYC), summing to 62 min.", "PBEsol+U single point, 2 runs (20 atoms, 16 k-points, spin-polarised): 10 to 12 s each on 4 vCPUs (AMD EPYC).", "PBEsol+U search for the lowest filling of the orbitals (20 atoms, 16 k-points, spin-polarised, light settings): 9 s on 4 vCPUs (AMD EPYC).", "Together these used 16 vCPU-hours."]}}